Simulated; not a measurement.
{"formula": "Sr3Rh2Pd2As4", "space_group": "P-3m1", "property": "relaxed structure and formation energy", "method": {"name": "r²SCAN", "program": "dft", "known_error": "On compounds other than oxides and halides in our tests, it missed measured formation enthalpies by 0.06 eV per atom and volumes by 1.6% on average. Its competing phases and elements may have used any of our builds. Put on one zero, their energies agreed within 0.13 meV per atom in nine of ten, but about one magnetic run in fifty ended in another state."}, "notes": ["A learned potential took the relaxation's first steps, and DFT finished it. No distortion of lower symmetry was looked for, except any that an order of spins or orbitals brings, so the crystal may be unstable against one.", "The hull is built from a list of measured and predicted phases of these elements, in the same method. Most of those were relaxed by a learned potential and then loosely by DFT, which in a few left the potential's cell as it was.", "In our tests the cohesive energies of 22 transition metals missed by 0.4 eV per atom on average, and a compound carries its elements' errors in proportion.", "The states at the Fermi level are averaged over about 0.1 eV.", "A label such as Sr1 counts that element's sites, in the structure's order.", "Our list of phases has no other structure of this formula, so none was compared."], "values": {"formation_energy_eV_per_atom": -0.95, "energy_above_hull_meV_per_atom": 44, "cohesive_energy_eV_per_atom": 4.22, "band_gap_eV": 0.0, "states_at_fermi_level_per_eV_per_atom": 0.44, "unenhanced_sommerfeld_coefficient_mJ_per_K2_per_mol_of_atoms": 1.04, "density_g_per_cm3": 6.6, "volume_Å3_per_atom": 22.46, "magnetic_order": "none", "dimensions_of_bonding": 3, "is_polar": false, "nearest_neighbours_Å": {"Rh–As": 2.38, "Pd–As": 2.43, "Sr–As": 3.23, "Sr–Pd": 3.28}, "neighbours": {"Sr1": "6 Pd at 3.32 Å and 6 As at 3.32 Å [SrAs₆ octahedron, angles 79 to 101°]", "Sr2": "6 As (3 at 3.23 and 3 at 3.27 Å) and 3 Pd at 3.28 Å [SrAs₆ octahedron, angles 80 to 99°]", "Rh": "4 As (1 at 2.38 and 3 at 2.49 Å) and 3 Rh at 3.05 Å [RhAs₄, with angles of 102 and 115°]", "Pd": "3 As at 2.43 Å and 6 Sr (3 at 3.28 and 3 at 3.32 Å) [PdAs₃ trigonal plane]", "As1": "3 Pd at 2.43 Å and 6 Sr (3 at 3.27 and 3 at 3.32 Å)", "As2": "4 Rh (1 at 2.38 and 3 at 2.49 Å) and 3 Sr at 3.23 Å"}, "shortest_distances_of_other_pairs_Å": {"Sr–Rh": 3.6}, "lowest_mixture_of_other_formulas": [{"formula": "SrPdAs", "space_group": "I4_1md", "share_of_atoms": 0.545, "formation_energy_eV_per_atom": -1.082, "structure_is_from": "OQMD"}, {"formula": "SrRh2As2", "space_group": "I4/mmm", "share_of_atoms": 0.455, "formation_energy_eV_per_atom": -0.89, "structure_is_from": "the Materials Project"}], "energy_above_that_mixture_meV_per_atom": 44}, "structure": {"cell": {"a": 4.215, "c": 16.058}, "sites": [["Sr", "1a", 0, 0, 0], ["Sr", "2c", 0, 0, 0.2771], ["Rh", "2d", "1/3", "2/3", 0.4427], ["Pd", "2d", "1/3", "2/3", 0.8595], ["As", "2d", "1/3", "2/3", 0.1406], ["As", "2d", "1/3", "2/3", 0.5909]], "relaxed_in": "r²SCAN", "before_relaxation": {"source": "a calculated one from the Alexandria database", "space_group": "P-3m1", "cell": {"a": 4.246, "c": 16.153}, "sites": [["Sr", "1a", 0, 0, 0], ["Sr", "2c", 0, 0, 0.2794], ["Rh", "2d", "1/3", "2/3", 0.4419], ["Pd", "2d", "1/3", "2/3", 0.8584], ["As", "2d", "1/3", "2/3", 0.1402], ["As", "2d", "1/3", "2/3", 0.5909]]}}, "notes_on_the_results": {"notes": ["Through its 6 As, Sr1 shares faces with 2 Sr, edges with 6 Sr and 6 Pd, and corners with 12 Sr (Sr–As–Sr 137°) and 6 Pd. Through its 6 As, Sr2 shares a face with 1 Sr, edges with 6 Sr, 3 Rh and 3 Pd, and corners with 6 Sr (Sr–As–Sr 137°), 6 Rh and 3 Pd. Through its 4 As, Rh shares edges with 3 Sr and 3 Rh, and corners with 6 Sr and 6 Rh (Rh–As–Rh 115°). Through its 3 As, Pd shares edges with 6 Sr, and corners with 6 Sr and 6 Pd (Pd–As–Pd 120°).", "The formation energy is relative to fcc Sr (ferromagnetic in r²SCAN, unlike the real metal; the moments lower that metal by about 8 meV per Sr atom), fcc Rh, fcc Pd (ferromagnetic in r²SCAN, unlike the real metal; the moments lower that metal by about 10 meV per Pd atom) and black As (not its usual form).", "No lower state came from starting with parallel or opposed spins."]}, "run_times": {"relaxation_and_ground_state": ["The learned potential PET-MAD, first guess at the structure, which DFT may not use (11 atoms): 14 s on 4 vCPUs (AMD EPYC).", "r²SCAN single point, 9 runs (11 atoms): from 10 s (225 k-points, light settings) to 32 s (225 k-points, spin-polarised, light settings) on 4 vCPUs (AMD EPYC), summing to 2.8 min.", "r²SCAN single point, 3 runs (22 atoms, spin-polarised, light settings): from 19 s (144 k-points) to 33 s (150 k-points) on 16 vCPUs (AMD EPYC), summing to 80 s.", "r²SCAN relaxation (11 atoms, 225 k-points, 5 steps): 10 s on 16 vCPUs (AMD EPYC).", "r²SCAN single point with band energies (11 atoms, 225 k-points, bands at 115 k-points): 11 s on 16 vCPUs (AMD EPYC).", "Together these used 39 vCPU-minutes."]}}